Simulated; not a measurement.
{"formula": "BaRh4B", "space_group": "P6/mmm", "property": "optical response and colour of a metal", "method": {"name": "r²SCAN", "program": "dft", "known_error": "In our tests on 21 metals, its reflectance near 633 nm missed the measured one by 4 percentage points in the median, but by 19 to 28 in copper, TiN and AuAl₂, and in an earlier test by 38 in VN."}, "notes": ["The spectrum is that of independent particles, without local fields or spin–orbit coupling. The free electrons' damping isn't calculated, but taken as 0.1 eV. The transitions between bands are smeared by 0.1 eV, and their lifetimes, which would smooth peaks and dips, are left out.", "A reflectance is a flat surface's at normal incidence, and the colour is that of its mirror reflection in daylight. They and ε are means over polarisations. The film is free-standing and has that mean ε, and the sunlight is AM1.5G. The sphere is far smaller than the wavelength, and a value for a range is a mean over photon energy.", "These are the figures of the magnetic order that is given, and can change much with that order. The plasma energy and colour can be far off if the moments are false.", "The lowest plasmon is taken as the first energy at which ε₁ rises through zero with an ε₂ under 2, or under 5 if that zero is sharp."], "caution": "The crystal's structure or ground state is in some doubt; see the notes after the results.", "values": {"unscreened_plasma_energy_of_free_electrons_eV": 3.4, "least_unscreened_plasma_energy_over_polarisations_eV": 3.29, "polarisation_of_plasmon_and_onset": "none, as they are those of the mean ε", "lowest_plasmon_eV": null, "interband_onset_eV": null, "reflectance_percent": {"450 nm": 57, "550 nm": 59, "633 nm": 62, "650 nm": 62}, "permittivity_at_633_nm": {"ε1": -6.4, "ε2": 25}, "interband_ε2": {"0.5 eV": 69, "0.75 eV": 54, "1 eV": 43, "1.25 eV": 35, "1.5 eV": 31, "2 eV": 24, "3 eV": 13, "5 eV": 6.7}, "plasmonic_quality_−ε1/ε2_at_633_nm": 0.25, "colour_CIELAB": {"L*": 82, "a*": 1, "b*": 2, "C*": 3}, "sunlight_absorbed_by_an_opaque_piece_percent": 37, "daylight_through_a_10_nm_film_percent": 20, "width_of_hyperbolic_range_eV": 0.0, "absorption_of_a_small_sphere_in_water_um2_per_um3": {"400 to 700 nm": 15, "700 to 1350 nm": 4.5}, "mean_interband_ε2_from_800_to_2500_nm": 44}, "structure": {"cell": {"a": 5.63, "c": 7.128}, "sites": [["Ba", "1a", 0, 0, 0], ["Ba", "1b", 0, 0, 0.5], ["Rh", "2c", "1/3", "2/3", 0], ["Rh", "6i", 0.5, 0, 0.3006], ["B", "2d", "1/3", "2/3", 0.5]], "relaxed_in": "r²SCAN", "starting_structure": "a calculated one from the Alexandria database"}, "ground_state": {"method": "r²SCAN", "program": "dft", "energy_above_hull_meV_per_atom": 53, "magnetic_order": "ferromagnetic"}, "notes_on_the_results": {"notes": ["The free electrons' plasma energy is 3.40 eV (3.3 across c and 3.6 along c). The mean ε₁ first rises through zero at 6.80 eV, but with an ε₂ of 3.4 that is too damped to count as a plasmon. With such a loss a zero counts only if its width is under a fifth of its energy, and this one's width is 2.28 eV. The mean ε has no plasmon up to 24 eV.", "The mean ε₂ of the transitions between bands is already over 1 at 0.3 eV, the lowest energy that is looked at, so no onset is given.", "At 633 nm, by axis, ε is −2.0 + 25i across c and −15 + 27i along c. Depending on the polarisation, it reflects 59% across c and 70% along c, a contrast of 12 points by the unrounded values.", "The absorption of a small sphere of it in water has no strong, clear peak between 0.5 and 5 eV, but rises to 79 μm² per μm³ by 5 eV. The sphere's plasmon needs ε₁ near −3.5 and a small ε₂.", "From 6.47 eV to 6.94 eV, ε₁ is negative for one polarisation and positive for another, and that is the widest of several such stretches. But to count as hyperbolic it has to be larger in size than ε₂ in both, and no such range is 0.05 eV wide. Within that stretch it comes nearest at 6.72 eV, where ε is −0.60 + 3.5i across c and 0.55 + 3.2i along c.", "The remaining notes are on the crystal's structure and ground state.", "DFT often gives a metal weak moments that the real one lacks, so this one's may not be real.", "The ground state leaves out spin–orbit coupling, which is strong on Rh, and can change or remove the moments, and with them the order and any gap."]}, "run_times": {"this_property": ["r²SCAN single point with independent-particle optics (12 atoms, 567 k-points, 194 bands, k·p interpolation between the k-points, spin-polarised): 89 s on 16 vCPUs (AMD EPYC)."]}}